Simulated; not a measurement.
{"formula": "Ba3ThSe5S2", "space_group": "Imm2", "property": "point defect", "of": {"defect": "Th vacancy"}, "method": {"name": "r²SCAN+rVV10 supercell at one k-point, searched from several starting structures in PBEsol, corrected for its size, and set against HSE06's band edges", "program": "VASP 6.6.1, with our DFT code for the band edges and the permittivity, and pydefect 0.10.1 for the correction"}, "notes": ["Charges from +4 to −4 were calculated, in a supercell of 55 atoms whose images lie 11.7 Å apart. There, at one mean-value k-point, away from Γ, VASP relaxed 28 defect structures with PBEsol, and then, with r²SCAN+rVV10, the best at each charge that the defect held. A relaxation stops, often at its first step in the second functional, once it is predicted to gain under 4 meV more in the first or 8 meV in the second, and that gain is counted. One that runs out of steps may have up to 50 meV left. The size correction (after Kumagai and Oba) uses a static permittivity of 10.3 to 13.3 by axis.", "Two or more of the vacancy's holes can bond the anions around it in many ways, and the search began from few of those. In our tests on cations' vacancies a wider one lowered some states by over 1 eV, and changed the stable charges of 25 of 38, mostly by adding a positive one low in the gap. So at the charges that hold that many holes the energy may be too high, and a stable charge or a level may be missing or wrong.", "The remaining notes are on the crystal's structure and ground state.", "The gap in r²SCAN+rVV10 is typically 20 to 30% too narrow, by our tests."], "caution": "Some of these results are doubtful; see the notes after them.", "structure": {"cell": {"a": 5.818, "b": 12.45, "c": 9.342}, "sites": [["Ba", "2a", 0, 0, 0], ["Ba", "4d", 0, 0.2625, 0.2986], ["Th", "2b", 0, 0.5, 0.92], ["Se", "2a", 0, 0, 0.3603], ["Se", "4d", 0, 0.2652, 0.9537], ["Se", "4d", 0, 0.4046, 0.6177], ["S", "4c", 0.3196, 0, 0.7088]], "relaxed_in": "r²SCAN+rVV10", "starting_structure": "a calculated one, made by putting other elements into a structure from the Materials Project or the Crystallography Open Database and relaxing it with the learned potential PET-OMat"}, "values": {"host_band_gap_eV": 2.48, "stable_charges": [2, 1, 0, -1, -2, -3, -4], "further_charges_may_be_stable": true, "transition_levels": [{"charges": "+2/+1", "above_valence_band_eV": 0.34, "below_conduction_band_eV": 2.14}, {"charges": "+1/0", "above_valence_band_eV": 0.71, "below_conduction_band_eV": 1.77}, {"charges": "0/-1", "above_valence_band_eV": 0.93, "below_conduction_band_eV": 1.56}, {"charges": "-1/-2", "above_valence_band_eV": 1.2, "below_conduction_band_eV": 1.28}, {"charges": "-2/-3", "above_valence_band_eV": 1.65, "below_conduction_band_eV": 0.84}, {"charges": "-3/-4", "above_valence_band_eV": 1.74, "below_conduction_band_eV": 0.74}], "formation_energy_with_fermi_level_at_valence_band_top_eV": {"+4": 3.02, "+3": 2.84, "+2": 2.7, "+1": 3.04, "0": 3.75, "-1": 4.68, "-2": 5.88, "-3": 7.53, "-4": 9.26}, "formation_energy_with_fermi_level_in_mid_gap_eV": 3.4, "growth_for_these_energies": {"favours_the_defect": "most", "chemical_potentials_from_elements_at_0_K_eV": {"Th": -6.2}, "in_equilibrium_with": ["the phases into which the crystal would decompose, in its place", "solid BaSe from the Materials Project", "solid BaSe₃ from the Materials Project", "solid Ba₃ThSe₇ from the Materials Project"]}, "unpaired_electrons": {"+2": 0, "+1": 1, "0": 0, "-1": 1, "-2": 0, "-3": 1, "-4": 0}, "capture_of_a_carrier": {"charge_before": -1, "captures": "electron", "zero_phonon_line_eV": 1.28, "relaxation_energy_eV": 0.42, "mean_phonon_energy_meV": 34, "huang_rhys_factor": 12.5, "classical_barrier_to_nonradiative_capture_eV": 0.44, "emission_peak_if_radiative_eV": 0.86, "emission_width_at_300_K_eV": 0.37}}, "ground_state": {"method": "r²SCAN+rVV10", "program": "our DFT code", "energy_above_hull_meV_per_atom": 33, "magnetic_order": "none"}, "notes_on_the_results": {"notes": ["Aligned by the mean electrostatic potential, HSE06's valence-band top lies 0.29 eV below r²SCAN+rVV10's, and its conduction-band bottom 0.39 eV above r²SCAN+rVV10's, whose gap is 1.80 eV with the supercell's settings. These values leave out spin–orbit coupling, which narrows the ground state's gap by 0.05 eV. Unless it is said below, a deep level stays put while those edges move, so its depth changes by that edge's shift.", "At a charge of 0, one Se atom nearby moves 1.8 Å towards the site, and then has 3 Se at 2.46 to 2.84 Å, and 5 atoms have between them formed 1 S–Se bond of 2.28 Å and 2 Se–Se bonds of 2.46 to 2.84 Å. At a charge of −1, with one unpaired electron and 71% of the atoms' spin on two S, its 2 nearest S (at first 2.89 Å away) move about 0.05 Å inwards, and its 6 nearest Se (at first 2.94 to 3.06 Å away) move by up to 0.3 Å outwards and 0.4 Å inwards, and two Se have formed a bond of 2.42 Å. At a charge of +1, with one unpaired electron and 55% of the atoms' spin on one Se and one S, one Se atom nearby moves 1.9 Å towards the site, and then has 3 Se at 2.42 to 2.82 Å, and 5 atoms have between them formed 1 S–Se bond of 2.24 Å and 2 Se–Se bonds of 2.42 to 2.82 Å. At a charge of +2, one Se atom nearby moves 1.9 Å towards the site, and then has 3 Se at 2.39 to 2.79 Å and 1 S at 2.78 Å, and 5 atoms have between them formed 1 S–Se bond of 2.19 Å and 2 Se–Se bonds of 2.39 to 2.79 Å. At a charge of −2, its 2 nearest S (at first 2.89 Å away) move about 0.15 Å outwards, and its 6 nearest Se (at first 2.94 to 3.06 Å away) move by up to 0.3 Å outwards and 0.4 Å inwards, and two Se have formed a bond of 2.41 Å.", "At a charge of +4 it or the atoms near it can rearrange, but the best such structure that was found misses being stable by 0.32 eV where it comes nearest: one S atom nearby moves 3.0 Å, into the empty site, and then has 1 S at 2.05 Å and 1 Se at 2.23 Å, while one other S atom moves 2.4 Å, and 8 atoms have between them formed 2 S–Se bonds of 2.24 Å and 3 Se–Se bonds of 2.37 to 2.45 Å.", "These energies put the crystal 33 meV per atom above its competing phases of other formulas, so it is taken as level with them, which narrows the chemical potentials' range or fixes them.", "At a charge of −1 the defect can capture an electron from the conduction-band bottom, which frees 1.28 eV. The atoms then move, by 3.1 amu^½ Å in mass-weighted distance, and give 0.42 eV to phonons, so the emission peaks at 0.86 eV. Of that relaxation, 0.13 eV is the correction for the cell's size, mostly for the ions' polarisation beyond it. The motion and its forces are only those within the cell. By the forces that set off that motion, the phonons' mean energy is 34 meV, and so the Huang–Rhys factor is 12. That makes the band 0.28 eV wide at half its height in the cold, and 0.37 eV at 300 K. The two states' parabolas cross 0.44 eV up, which is the classical barrier to capture without light. Any error in HSE06's gap passes into these energies. Stiff modes rule the phonons' mean energy, so the Huang–Rhys factor is a lower bound. The electron is taken from its band's edge, though by this method it first traps itself in this crystal, by 0.76 eV, which would lower the zero-phonon line by as much. In our tests in GaN, this method's emission peaks were 0.15 to 0.9 eV too low.", "With the Fermi level less than 0.17 eV below the conduction-band bottom its energy is below zero, so it would form until it had pushed the Fermi level back.", "The size correction reaches 3.1 eV, so the energy at a charge of −3 and −4 is less sure. By this method, the last electron at a charge of −3 and −4 is bound hardly more deeply, if at all, than one that traps itself in the perfect crystal, which gains 0.76 eV with its self-interaction avoided. So it may belong or pass to the host, and those charges may not be stable. The charges 0 and −3 are stable by 0.11 eV at most, which is within this method's error, so they may not all be stable. Its structure at a charge of −3 and −4 isn't described here, and may differ by bonds that are broken or made. Only the nearest neighbours are listed, so longer bonds may be left out. HSE06 often makes so wide a gap too narrow, by a few tenths of an eV or, in the widest, by over 2 eV, so levels may lie further from one edge or both than is given, and one just inside the true gap may be missed. The edges' error also passes into the formation energies of charged states, and of those with a shallow or localised carrier."], "on_the_method": {"known_error": "This sort of defect wasn't checked systematically, but donors' levels deeper than 0.1 eV were 0.4 eV from measured ones on average, and anion vacancies' 0.6 eV; formation energies were 0.5 eV off for Schottky and Frenkel pairs, nearly all in halides, and a like calculation of neutral oxygen vacancies was 0.8 eV off."}}, "run_times": {"this_property": ["Our DFT code, r²SCAN single point, 2 runs (11 atoms): 14 s (32 k-points) and 29 s (135 k-points) on 4 vCPUs (Intel Xeon).", "Our DFT code, r²SCAN single point with band energies, 4 runs (11 atoms): from 14 s (32 k-points, bands at 17 k-points) to 38 s (32 k-points, bands at 57 k-points) on 4 vCPUs, summing to 93 s.", "Our DFT code, HSE06 single point with band energies (11 atoms, 32 k-points, bands at 2 k-points): 1.9 min on 16 vCPUs (Intel Xeon).", "Our DFT code, r²SCAN DFPT Γ-point phonons, permittivity and Born charges with their ground state (11 atoms, 45 k-points, further k-points of its own for the field's response): 35 s on 16 vCPUs (AMD EPYC).", "pydefect, finite-size charge corrections, 35 runs: 1 to 3 s each on 4 vCPUs, summing to 70 s.", "Its runs, timed or not, include those on the perfect crystal, and any on an element, but not those behind its hull of competing phases."]}}